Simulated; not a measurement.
{"formula": "Cd2Pt3O8", "space_group": "R-3m", "property": "refractive index and optical absorption", "method": {"name": "r²SCAN by independent particles, moved to HSE06's gap, without excitons, local fields, phonons or spin–orbit coupling", "program": "dft", "known_error": "In our tests on 54 crystals with direct gaps over 1.2 eV, it missed the refractive index measured below the gap by 3% on average, while Abbe numbers were about a quarter too high, and absorption near the edge was often only half the measured."}, "notes": ["If p, d or f levels of Pt form a band edge, spin–orbit coupling mixes them, which can brighten a weak or forbidden transition, though not one that parity forbids, and can shrink the spread between polarisations.", "If this gap lies between the filled and the empty d levels of Pt, excitations within that shell can absorb light far below it.", "The onsets share the error of HSE06's gap. We have no test on such crystals, and in our tests on nine compounds of Pd, Pt or Ir without moments, none an oxide, fluoride or chloride, HSE06 missed the measured gap by 0.3 eV on average, either way.", "Coordinates of k are in the reciprocal axes of the conventional cell.", "The remaining notes are on the crystal's structure and ground state.", "The gap of an oxide of Zn, Cd, In or tetravalent Sn in r²SCAN is often half the real one."], "values": {"refractive_index_at_long_wavelengths": 2.34, "electronic_permittivity": 5.48, "refractive_index_at_589_nm": 2.44, "refractive_index_at_589_nm_by_polarisation": {"across c": 2.5, "along c": 2.32}, "birefringence_at_long_wavelengths": 0.167, "birefringence_at_589_nm": 0.176, "abbe_number": 17, "onset_of_direct_absorption_at_1_per_μm_eV": 3.38, "onset_above_band_gap_eV": 0.06, "onset_of_direct_absorption_at_10_per_μm_eV": 3.79, "direct_absorption_at_589_nm_per_μm": 0, "efficiency_of_an_ideal_solar_cell_0.5_μm_thick_by_direct_absorption_percent": 1.7}, "structure": {"cell": {"a": 6.175, "c": 15.235}, "sites": [["Cd", "6c", 0, 0, 0.3571], ["Pt", "9d", 0.5, 0, 0.5], ["O", "6c", 0, 0, 0.1034], ["O", "18h", 0.1481, 0.8519, 0.2394]], "relaxed_in": "r²SCAN", "starting_structure": "a guess, made by putting other elements into another crystal's structure, and relaxing or resizing it with learned potentials"}, "ground_state": {"method": "r²SCAN", "program": "dft", "energy_above_hull_meV_per_atom": 0, "magnetic_order": "none"}, "notes_on_the_results": {"notes": ["Every transition is moved up by 1.37 eV, which makes the least direct gap 3.36 eV, as in HSE06. The band gap in HSE06 is 3.32 eV, and without phonons nothing is absorbed between the two.", "The transition across r²SCAN's least direct gap, at a point near k = (0.39, 0, 0.02), is weak: its Kane energy 2|p|²/m is 0.07 eV, as a mean over polarisations (0.01 across c and 0.20 along c). The first transition at that point whose mean Kane energy is 1 eV or more lies 2.08 eV higher.", "Some polarisation reaches 1 per μm at 3.36 eV, and at 3.45 eV all of them do, a spread of 0.09 eV. By axis, it is first reached at 3.45 eV across c and 3.36 eV along c.", "Up to 10 eV, the mean ε₂, smoothed by 0.1 eV, has peaks of 2.8 at 4.2 eV, 8.7 at 6.0 eV, 7.4 at 7.6 eV and 5.5 at 8.3 eV."]}, "run_times": {"this_property": ["HSE06 single point with band energies (13 atoms, 4×4×4 k-mesh, bands at 2 k-points): 22 s on 16 vCPUs (AMD EPYC).", "r²SCAN single point with independent-particle optics (13 atoms, 100 k-points, 124 bands, k·p interpolation between the k-points): 81 s on 4 vCPUs (AMD EPYC).", "r²SCAN single point with independent-particle optics (13 atoms, 100 k-points, 1 k-point for the optics, 34 empty bands): 10 s on 4 vCPUs (AMD EPYC).", "Together these used 12 vCPU-minutes."]}}